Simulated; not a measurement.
{"property": "hyperfine couplings of a paramagnetic defect, as ESR and ENDOR would see them", "host": "crystalline InGaZnO₄, with Ga and Zn ordered in rows", "formula": "InGaZnO4", "defect": "Mn on a site of Ga", "symbol": "Mn_Ga", "charge": 0, "spin_S": "2", "method": "Every coupling is calculated by DFT, and not measured, in the plane-wave PAW program VASP 6.6.1 (a patched build), with the tensors as in Szász, Hornos, Marsman and Gali (Phys. Rev. B 88, 075202). Each is under its method's name: the screened hybrid HSE06; DD-PBE0, an unscreened hybrid with a share of 1/ε∞ = 0.247 of exact exchange (with ε∞ from r²SCAN in our DFT code); the meta-GGA r²SCAN; or the GGA PBEsol. With less exact exchange a trapped carrier tends to spread further. The cell has 168 sites, on r²SCAN's lattice from our DFT code, with the Γ point alone, a cutoff of 405 eV and the PAW files Ga_d_GW, In_d, Mn_pv, O and Zn_GW. The starting structure and the spin came from an earlier search over sites, shapes and spins, in r²SCAN and HSE06 in our DFT code. HSE06 relaxed it at that spin, aiming at forces under 0.05 eV/Å. Each method was then made self-consistent at that one structure and spin, from HSE06's orbitals. The contact term includes VASP's perturbative term for the core's polarisation at Mn and O, which VASP finds with a GGA's potential in every method. It leaves out the frozen core's polarisation at Ga, In and Zn. No zero-field splitting is given, since this method can't give one for spins on heavier atoms or on separate anions. The calculation is scalar-relativistic, with no spin–orbit coupling, and so has no g shift and no orbital term. It has no vibrations either. Nuclear spins, moments and abundances are from EasySpin's table, after Stone (IAEA INDC(NDS)-0658 and 0650). For Zn the quadrupole moment is from Stone's later table (INDC(NDS)-0833).", "lab_check": "For transition-metal guests' own nuclei, the method missed its check against 28 measured couplings: HSE06's median error in a coupling's size was 39%, with 8 within 30%. DD-PBE0's was 39%, r²SCAN's 51% and PBEsol's 48%. Even the 16 d³ and d⁵ ions of V to Fe, which have little orbital moment, were all too small in size in HSE06, by 30 to 57%. The 5 d⁷ and d⁸ ions of Co, Ni and Cu, whose orbital term is left out, were all too large, by 15 to 216%. For nuclei other than transition-metal guests' own, the method passed its check against 73 measured couplings of 45 centres: HSE06's median error in a coupling's size was 7%, with 65 within 30%. DD-PBE0's was 7%, r²SCAN's 10% and PBEsol's 19%. HSE06's median error in 16 measured quadrupole couplings' sizes was 8%, and 58 of 71 centres had the point group of their source's model. Signs weren't checked, and many of the measured values were read from abstracts or from others' tables. Another 8 measured centres have no finished calculation.", "known_error": "In tests in HSE06 on a few centres, the largest coupling of the atom with the most spin changed by up to 7% in a cell twice as large (5 centres, in SiC, AlN, Si₃N₄ and HfO₂), by up to 3% with a higher cutoff and finer grids (9 centres), and by under 1% when relaxed further (10). In the first two of those tests, weaker couplings changed by up to 11% and 6%. All of those were at the Γ point. For five more centres in smaller cells of InGaZnO₄, In₂O₃ and ZnO, three of them at a mean-value point, the higher cutoff and finer grids changed none by over 4%. In narrower gaps the spin reaches further, and the errors are larger: for Se⁺ in Si, in PBEsol, 512 sites on a mesh changed the nearest Si's coupling by about 20%, and a weaker one by over a factor of two. Each PAW file was tested on a few small radicals or free ions, against all-electron X2C in PySCF in the same functional, with the coupling's operator by our own code. Each isotope below has VASP's error in a for the worst test with s-like spin, and for the worst with pure p or d spin, whose a comes from polarisation alone, where there was such a test. Those errors are percentages of the all-electron HSE06 value, and a positive one lies on the side away from zero. With p or d spin, much of r²SCAN's and PBEsol's difference from HSE06 in a is this error in the core's treatment, so b and the atoms' spins compare the functionals more fairly. The field gradients weren't tested in that way. Quadrupole couplings of B, Zn, Ga, Ge and In may be somewhat off. Searching 47 defects again, with three times the random moves, found a state that was over 0.1 eV lower at 5 of their 154 stable charges (3%), all in oxides.", "definitions": "Couplings are for H = S·A·I, with the state's whole spin S, and include the sign of the isotope's magnetic moment. The isotropic part a is the contact term. The axial part b is half of the dipolar principal value of largest size, so an axial tensor has a + 2b along its axis and a − b across it. At g = 2, 28.0 MHz splits a line by 1 mT. Vzz is the electric field gradient's principal value of largest size, and η is |Vxx − Vyy|/|Vzz|. In the methods other than HSE06, b and Vzz are from the principal values whose axes lie nearest to HSE06's. An atom's spin is the net spin, in electrons, of all the space that is nearer to it than to any other atom, so a vacancy's is shared among its neighbours. The parts by angular momentum are those within its PAW sphere, which misses much of a diffuse orbital and can take in some of a neighbour's. Places are in Å from the defect's middle. They and the axes are in the Cartesian frame of the primitive cell below. A small v is a vacancy.", "notes": ["Spin lies in the d shell of Mn. Except in high-spin d⁵ and octahedral d³, the missing orbital term can change its couplings by up to a factor of three, or even their sign."], "structure_in_HSE06": {"in_words": "One Mn lies on a 5-fold site of Ga, with 5 O at 1.90 to 1.97 Å.", "atoms_as_element_x_y_z_spin": ["Mn 0.00 0.00 0.00 3.78", "O 0.01 0.01 1.90 0.01", "O 1.69 0.98 -0.26 0.07", "O 0.03 0.02 -1.97 -0.03", "O 0.05 -1.97 -0.16 0.06", "O -1.67 1.04 -0.16 0.06", "Ga 1.66 0.96 -2.34 0.00"]}, "spin_on_all_atoms_by_element": {"HSE06": {"Ga": 0.01, "In": 0.01, "Mn": 3.78, "O": 0.18, "Zn": 0.02}, "DD-PBE0": {"Ga": 0.01, "In": 0.01, "Mn": 3.77, "O": 0.18, "Zn": 0.02}, "r²SCAN": {"Ga": 0.02, "In": 0.01, "Mn": 3.71, "O": 0.23, "Zn": 0.03}, "PBEsol": {"Ga": 0.03, "In": 0.01, "Mn": 3.6, "O": 0.33, "Zn": 0.04}}, "isotopes": {"⁵⁵Mn": {"I": "5/2", "γ/2π_MHz/T": 10.529, "Q_barn": 0.33, "natural_abundance_percent": 100.0, "tests_on_radicals": {"with pure d spin": {"all_electron_a_in_HSE06_MHz": -291, "VASP's_error_percent": {"HSE06": -9, "r²SCAN": 13, "PBEsol": 0}}}}, "⁶⁹Ga": {"I": "3/2", "γ/2π_MHz/T": 10.248, "Q_barn": 0.171, "natural_abundance_percent": 60.108, "tests_on_radicals": {"with s-like spin": {"all_electron_a_in_HSE06_MHz": 1783, "VASP's_error_percent": {"HSE06": -1, "r²SCAN": -3, "PBEsol": 0}}, "with pure p spin": {"all_electron_a_in_HSE06_MHz": -310, "VASP's_error_percent": {"HSE06": 22, "r²SCAN": 31, "PBEsol": 5}}, "VASP's_error_in_b_in_HSE06_percent": -2}}, "¹¹⁵In": {"I": "9/2", "γ/2π_MHz/T": 9.386, "Q_barn": 0.77, "natural_abundance_percent": 95.71, "tests_on_radicals": {"with s-like spin": {"all_electron_a_in_HSE06_MHz": 3007, "VASP's_error_percent": {"HSE06": -3, "r²SCAN": 0, "PBEsol": 1}}, "with pure p spin": {"all_electron_a_in_HSE06_MHz": -489, "VASP's_error_percent": {"HSE06": -3, "r²SCAN": 2, "PBEsol": -2}}, "VASP's_error_in_b_in_HSE06_percent": 0}}, "¹⁷O": {"I": "5/2", "γ/2π_MHz/T": -5.774, "Q_barn": -0.0256, "natural_abundance_percent": 0.038, "tests_on_radicals": {"with s-like spin": {"all_electron_a_in_HSE06_MHz": -275, "VASP's_error_percent": {"HSE06": 3, "r²SCAN": 15, "PBEsol": 6}}, "with pure p spin": {"all_electron_a_in_HSE06_MHz": -58.8, "VASP's_error_percent": {"HSE06": 5, "r²SCAN": 69, "PBEsol": 19}}, "VASP's_error_in_b_in_HSE06_percent": 2}}, "⁶⁷Zn": {"I": "5/2", "γ/2π_MHz/T": 2.669, "Q_barn": 0.122, "natural_abundance_percent": 4.1, "tests_on_radicals": {"with s-like spin": {"all_electron_a_in_HSE06_MHz": 577, "VASP's_error_percent": {"HSE06": -2, "r²SCAN": -1, "PBEsol": 0}}, "VASP's_error_in_b_in_HSE06_percent": 3}}}, "about_the_shells": "No symmetry was imposed on the runs. The approximate point group has those of the crystal's operations that keep the nearby atoms within 0.07 Å (0.2 Å in a flexible network, if its bonds match), and the main spins and their couplings within 15%, in HSE06 or on a mesh if one was run. Spins and tensors are averaged over it, since the supercell and its k-point often have less symmetry than the defect. Where they split like nuclei by more than that, the group found is too low. A shell is the nuclei of one element that lie about as far from the defect's middle and whose principal values match within about 5% of the largest, by symmetry or by chance. Its values are their mean, and its place, neighbours and axis are those of one of them. Only the defect's own atoms, those with the most spin and the most strongly coupled are given, and none that lies nearly as close to the defect's image in the next cell. The values are for one frozen structure, whose spin can be gathered on fewer atoms than ESR finds. A real centre that hops or tunnels between like distortions shows their average, and one on another of the host's sites may differ.", "approximate_point_group": "Cs", "shells": [{"nucleus": "⁵⁵Mn", "count": 1, "role": "the defect's own and the one with the most spin in HSE06", "place_Å": "0.00 0.00 0.00", "neighbours": "5 O at 1.90 to 1.97 Å", "spin_on_each_atom": {"HSE06": 3.777, "DD-PBE0": 3.772, "r²SCAN": 3.713, "PBEsol": 3.597}, "spin_in_its_sphere_in_HSE06": {"s": 0.02, "p": 0.047, "d": 3.671}, "isotropic_a_MHz": {"HSE06": -132, "DD-PBE0": -133, "r²SCAN": -109, "PBEsol": -114}, "core's_part_of_a_in_HSE06_MHz": -240, "axial_b_MHz": {"HSE06": -33.2, "DD-PBE0": -33.3, "r²SCAN": -31.6, "PBEsol": -30.3}, "principal_values_in_HSE06_MHz": [-199, -103, -95.0], "axis_of_b_in_HSE06": "0.00 0.00 1.00", "quadrupole_coupling_eQVzz/h_MHz": {"HSE06": 57.7, "DD-PBE0": 57.7, "r²SCAN": 52.0, "PBEsol": 44.5}, "η_in_HSE06": 0.01}, {"nucleus": "⁶⁹Ga", "count": 1, "place_Å": "1.66 0.96 -2.34", "from_the_nearest_atom_with_the_most_spin_Å": 3.03, "neighbours": "5 O at 1.90 to 2.08 Å", "spin_on_each_atom": {"HSE06": 0.004, "DD-PBE0": 0.004, "r²SCAN": 0.005, "PBEsol": 0.007}, "spin_in_its_sphere_in_HSE06": {"s": 0.003, "p": 0.002}, "isotropic_a_MHz": {"HSE06": 15.6, "DD-PBE0": 15.7, "r²SCAN": 19.8, "PBEsol": 24.0}, "axial_b_MHz": {"HSE06": 0.98, "DD-PBE0": 0.98, "r²SCAN": 0.98, "PBEsol": 1.03}, "principal_values_in_HSE06_MHz": [17.6, 14.7, 14.6], "axis_of_b_in_HSE06": "-0.59 -0.34 0.73", "quadrupole_coupling_eQVzz/h_MHz": {"HSE06": 9.85, "DD-PBE0": 9.87, "r²SCAN": 9.68, "PBEsol": 9.95}, "η_in_HSE06": 0.43}, {"nucleus": "⁶⁹Ga", "count": 2, "place_Å": "-1.65 2.89 0.06", "from_the_nearest_atom_with_the_most_spin_Å": 3.33, "neighbours": "5 O at 1.87 to 2.18 Å", "spin_on_each_atom": {"HSE06": 0.005, "DD-PBE0": 0.005, "r²SCAN": 0.006, "PBEsol": 0.008}, "spin_in_its_sphere_in_HSE06": {"s": 0.002, "p": 0.002, "d": 0.001}, "isotropic_a_MHz": {"HSE06": 11.4, "DD-PBE0": 11.5, "r²SCAN": 15.7, "PBEsol": 19.1}, "axial_b_MHz": {"HSE06": 0.69, "DD-PBE0": 0.69, "r²SCAN": 0.72, "PBEsol": 0.76}, "principal_values_in_HSE06_MHz": [12.8, 11.0, 10.5], "axis_of_b_in_HSE06": "-0.19 0.98 0.08", "quadrupole_coupling_eQVzz/h_MHz": {"HSE06": 12.0, "DD-PBE0": 12.0, "r²SCAN": 11.2, "PBEsol": 10.2}, "η_in_HSE06": 0.52}, {"nucleus": "¹¹⁵In", "count": 2, "place_Å": "0.00 -1.90 3.09", "from_the_nearest_atom_with_the_most_spin_Å": 3.63, "neighbours": "6 O at 2.14 to 2.25 Å", "spin_on_each_atom": {"HSE06": 0.003, "DD-PBE0": 0.003, "r²SCAN": 0.003, "PBEsol": 0.004}, "spin_in_its_sphere_in_HSE06": {"s": 0.001, "p": 0.002}, "isotropic_a_MHz": {"HSE06": 9.49, "DD-PBE0": 9.4, "r²SCAN": 13.3, "PBEsol": 16.8}, "axial_b_MHz": {"HSE06": 0.73, "DD-PBE0": 0.74, "r²SCAN": 0.79, "PBEsol": 0.93}, "principal_values_in_HSE06_MHz": [11.0, 8.77, 8.74], "axis_of_b_in_HSE06": "0.01 -0.65 0.76", "quadrupole_coupling_eQVzz/h_MHz": {"HSE06": -160, "DD-PBE0": -160, "r²SCAN": -153, "PBEsol": -153}, "η_in_HSE06": 0.98}, {"nucleus": "¹⁷O", "count": 1, "place_Å": "1.69 0.98 -0.26", "from_the_nearest_atom_with_the_most_spin_Å": 1.97, "neighbours": "2 Zn at 1.96 Å, 1 Mn at 1.97 Å and 1 Ga at 2.08 Å", "spin_on_each_atom": {"HSE06": 0.068, "DD-PBE0": 0.069, "r²SCAN": 0.079, "PBEsol": 0.093}, "spin_in_its_sphere_in_HSE06": {"s": 0.004, "p": 0.039}, "isotropic_a_MHz": {"HSE06": -8.3, "DD-PBE0": -8.28, "r²SCAN": -10.9, "PBEsol": -8.69}, "core's_part_of_a_in_HSE06_MHz": 1.72, "axial_b_MHz": {"HSE06": 0.97, "DD-PBE0": 0.99, "r²SCAN": 1.12, "PBEsol": 1.13}, "principal_values_in_HSE06_MHz": [-9.68, -8.86, -6.35], "axis_of_b_in_HSE06": "-0.05 -0.03 1.00", "quadrupole_coupling_eQVzz/h_MHz": {"HSE06": 1.23, "DD-PBE0": 1.24, "r²SCAN": 1.27, "PBEsol": 1.29}, "η_in_HSE06": 0.45}, {"nucleus": "¹¹⁵In", "count": 1, "place_Å": "1.68 0.97 3.10", "from_the_nearest_atom_with_the_most_spin_Å": 3.66, "neighbours": "6 O at 2.15 to 2.27 Å", "spin_on_each_atom": {"HSE06": 0.002, "DD-PBE0": 0.002, "r²SCAN": 0.003, "PBEsol": 0.004}, "spin_in_its_sphere_in_HSE06": {"s": 0.001, "p": 0.001}, "isotropic_a_MHz": {"HSE06": 7.8, "DD-PBE0": 7.72, "r²SCAN": 10.9, "PBEsol": 13.9}, "axial_b_MHz": {"HSE06": 0.67, "DD-PBE0": 0.68, "r²SCAN": 0.73, "PBEsol": 0.85}, "principal_values_in_HSE06_MHz": [9.15, 7.14, 7.13], "axis_of_b_in_HSE06": "0.57 0.33 0.76", "quadrupole_coupling_eQVzz/h_MHz": {"HSE06": 216, "DD-PBE0": 216, "r²SCAN": 206, "PBEsol": 210}, "η_in_HSE06": 0.54}, {"nucleus": "¹⁷O", "count": 2, "place_Å": "0.05 -1.97 -0.16", "from_the_nearest_atom_with_the_most_spin_Å": 1.97, "neighbours": "1 Ga at 1.87 Å, 1 Mn at 1.97 Å and 1 Zn at 1.98 Å", "spin_on_each_atom": {"HSE06": 0.059, "DD-PBE0": 0.059, "r²SCAN": 0.069, "PBEsol": 0.083}, "spin_in_its_sphere_in_HSE06": {"s": 0.003, "p": 0.029}, "isotropic_a_MHz": {"HSE06": -7.18, "DD-PBE0": -7.17, "r²SCAN": -9.62, "PBEsol": -7.28}, "core's_part_of_a_in_HSE06_MHz": 1.27, "axial_b_MHz": {"HSE06": -0.47, "DD-PBE0": -0.48, "r²SCAN": -0.55, "PBEsol": -0.59}, "principal_values_in_HSE06_MHz": [-8.13, -7.16, -6.26], "quadrupole_coupling_eQVzz/h_MHz": {"HSE06": 4.22, "DD-PBE0": 4.23, "r²SCAN": 4.16, "PBEsol": 4.03}, "η_in_HSE06": 0.5}, {"nucleus": "⁶⁷Zn", "count": 2, "place_Å": "-0.02 -1.95 -2.45", "from_the_nearest_atom_with_the_most_spin_Å": 3.13, "neighbours": "4 O at 1.97 to 2.03 Å", "spin_on_each_atom": {"HSE06": 0.003, "DD-PBE0": 0.003, "r²SCAN": 0.003, "PBEsol": 0.004}, "spin_in_its_sphere_in_HSE06": {"s": 0.002, "p": 0.001}, "isotropic_a_MHz": {"HSE06": 1.9, "DD-PBE0": 1.91, "r²SCAN": 2.4, "PBEsol": 2.92}, "axial_b_MHz": {"HSE06": 0.18, "DD-PBE0": 0.18, "r²SCAN": 0.17, "PBEsol": 0.17}, "principal_values_in_HSE06_MHz": [2.26, 1.74, 1.71], "axis_of_b_in_HSE06": "0.01 0.69 0.72", "quadrupole_coupling_eQVzz/h_MHz": {"HSE06": 7.08, "DD-PBE0": 7.1, "r²SCAN": 7.12, "PBEsol": 7.22}, "η_in_HSE06": 0.85}], "agreement_between_methods": {"about": "Each is against HSE06. The overlap is 1 − Σ|s − s′|/Σ(|s| + |s′|) over all atoms, and is 1 where their spins are the same. The counts and the mean are over the shells above that have a principal value of 5 MHz or more in HSE06, and the mean is of the changes' sizes, in the principal value whose axis lies nearest to that of HSE06's largest. DD-PBE0 has nearly HSE06's share of exact exchange in this host, so their agreement is little test.", "DD-PBE0": {"overlap_of_the_atoms'_spins": 1.0, "shells_with_the_same_sign_of_a": "7 of 7", "same_strongest_shell": true, "mean_change_in_the_largest_principal_value_percent": 0}, "r²SCAN": {"overlap_of_the_atoms'_spins": 0.98, "shells_with_the_same_sign_of_a": "7 of 7", "same_strongest_shell": true, "mean_change_in_the_largest_principal_value_percent": 29}, "PBEsol": {"overlap_of_the_atoms'_spins": 0.96, "shells_with_the_same_sign_of_a": "7 of 7", "same_strongest_shell": true, "mean_change_in_the_largest_principal_value_percent": 39}}, "host_crystal": {"space_group": "P2/m", "primitive_cell_Å": ["6.6346 0.0248 0.0275", "-1.6479 2.8543 0.0000", "1.6985 0.9806 8.6074"], "supercell_matrix": [[-2, -3, 1], [0, 3, -1], [-1, -3, -1]], "nearest_image_Å": 13.2}, "run_times": ["a rough start in PBEsol or PBEsol+U, an HSE06 relaxation, and the couplings in HSE06 and then in the three other methods, in VASP (168 atoms): 7,791 s on 32 vCPUs (AMD EPYC)."]}